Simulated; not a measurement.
{"formula": "Ba2LaInO5", "space_group": "Cmc2_1", "property": "band gap", "method": {"name": "HSE06, without phonons or spin–orbit coupling, but for the values that name the coupling", "program": "dft", "known_error": "In our tests on 31 oxides and halides of Zn, Cd, Ga, In, Ge, Sn or Sb, HSE06's gap was nearly always narrower than the measured one, by 0.55 eV on average."}, "notes": ["Coordinates of k are in the reciprocal axes of the conventional cell."], "structure": {"cell": {"a": 3.704, "b": 14.863, "c": 11.48}, "sites": [["Ba", "4a", 0, 0.1029, 0], ["Ba", "4a", 0, 0.1366, 0.3992], ["La", "4a", 0, 0.2174, 0.6815], ["In", "4a", 0, 0.4775, 0.2341], ["O", "4a", 0, 0.0491, 0.6519], ["O", "4a", 0, 0.2786, 0.043], ["O", "4a", 0, 0.3267, 0.3053], ["O", "4a", 0, 0.3774, 0.6946], ["O", "4a", 0, 0.4903, 0.91]], "relaxed_in": "r²SCAN", "starting_structure": "a calculated one from the Alexandria database"}, "values": {"band_gap_eV": 3.86, "gap_type": "indirect", "valence_top_at": "zone-boundary point k = (0.5, 0.5, 0)", "conduction_bottom_at": "Γ", "least_direct_gap_eV": 4.03, "least_direct_gap_at": "Γ", "band_gap_with_spin_orbit_eV": 3.82}, "ground_state": {"method": "r²SCAN", "program": "dft", "energy_above_hull_meV_per_atom": 53, "band_gap_eV": 2.93, "magnetic_order": "none"}, "notes_on_the_results": {"notes": ["The gap with spin–orbit coupling is HSE06's, less the 0.04 eV that the coupling takes from the gap in r²SCAN on this structure."]}, "run_times": {"this_property": ["HSE06 single point (18 atoms, 48 k-points): 39 s on 16 vCPUs (AMD EPYC).", "r²SCAN+SOC single point with band energies (18 atoms, 48 k-points, with a search for the band edges over many further k-points): 1.7 min on 16 vCPUs (AMD EPYC).", "Together these used 38 vCPU-minutes.", "Of these, the runs added for a study of the band edges with spin–orbit coupling (methods run: r²SCAN+SOC) used 27 vCPU-minutes.", "A calculation may also rest on runs that weren't added for it."]}}